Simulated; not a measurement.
{"formula": "Rb4ZnF6", "space_group": "R-3c", "property": "refractive index and optical absorption", "method": {"name": "r²SCAN by independent particles, moved to HSE06's gap, without excitons, local fields, phonons or spin–orbit coupling", "program": "dft", "known_error": "In our tests on 54 crystals with direct gaps over 1.2 eV, it missed the refractive index measured below the gap by 3% on average, while Abbe numbers were about a quarter too high, and absorption near the edge was often only half the measured."}, "notes": ["The onsets rest on HSE06's gap, which is too narrow in such halides, and leave out excitons, which lower a real edge and so take back part of that error. In our tests on five, that gap lay from 1.5 eV under the measured edge of absorption to 0.3 above it.", "The remaining notes are on the crystal's structure and ground state.", "The gap of a halide in r²SCAN is typically 25 to 35% too narrow, by our tests."], "structure": {"cell": {"a": 10.433, "c": 13.25}, "sites": [["Rb", "6a", 0, 0, 0.25], ["Rb", "18e", 0.3646, 0, 0.25], ["Zn", "6b", 0, 0, 0], ["F", "36f", 0.0199, 0.1707, 0.4098]], "relaxed_in": "r²SCAN", "starting_structure": "a guess, made by putting other elements into a known structure and scaling its cell"}, "values": {"refractive_index_at_long_wavelengths": 1.45, "electronic_permittivity": 2.1, "refractive_index_at_589_nm": 1.46, "refractive_index_at_589_nm_by_polarisation": {"across c": 1.45, "along c": 1.46}, "birefringence_at_long_wavelengths": 0.003, "birefringence_at_589_nm": 0.003, "abbe_number": 97, "onset_of_direct_absorption_at_1_per_μm_eV": 7.8, "onset_above_band_gap_eV": 0.87, "onset_of_direct_absorption_at_10_per_μm_eV": 8.61, "direct_absorption_at_589_nm_per_μm": 0, "efficiency_of_an_ideal_solar_cell_0.5_μm_thick_by_direct_absorption_percent": 0.0}, "ground_state": {"method": "r²SCAN", "program": "dft", "energy_above_hull_meV_per_atom": 17, "magnetic_order": "none"}, "notes_on_the_results": {"notes": ["Every transition is moved up by 1.51 eV, which makes the least direct gap 6.96 eV, as in HSE06. The band gap in HSE06 is 6.93 eV, and without phonons nothing is absorbed between the two.", "The transition across r²SCAN's least direct gap, at Γ, is forbidden or nearly so: its Kane energy 2|p|²/m is under 0.01 eV. The first transition at that point whose mean Kane energy is 1 eV or more lies 0.81 eV higher.", "Direct absorption that is under 1 per μm, but can still matter in a thick piece, begins at the least direct gap of 6.96 eV.", "The polarisations' onsets lie close together: their spread, from where one reaches 1 per μm to where all do, is 0.08 eV.", "Up to 14 eV, the mean ε₂, smoothed by 0.1 eV, has peaks of 0.56 at 9.5 eV, 1.3 at 10.8 eV, 1.4 at 12.1 eV and 1.6 at 13.0 eV."]}, "run_times": {"this_property": ["HSE06 single point with band energies (22 atoms, 3×3×3 k-mesh, bands at 3 k-points): 40 s on 16 vCPUs (Intel Xeon).", "r²SCAN single point with independent-particle optics (22 atoms, 54 k-points, 172 bands, k·p interpolation between the k-points): 53 s on 4 vCPUs (Intel Xeon).", "r²SCAN single point with independent-particle optics (22 atoms, 54 k-points, 1 k-point for the optics, 49 empty bands): 24 s on 4 vCPUs (Intel Xeon).", "Together these used 16 vCPU-minutes."]}}